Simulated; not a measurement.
{"formula": "Sc5Ru4Al", "space_group": "P4/mmm", "property": "Mössbauer parameters", "of": {"nucleus": "99Ru"}, "method": {"name": "r²SCAN", "program": "dft", "known_error": "In our tests its isomer shifts missed 11 measured ones by 0.06 mm/s on average, of a range of 1.9."}, "notes": ["The parameters are for atoms at rest. Velocities are for the γ ray of 89.4 keV. The coupling is eQVzz, for the excited level's tabulated quadrupole moment Q of +231 mb (Stone, IAEA, INDC(NDS)-0833, 2021). A site's number counts its element's sites in the structure's order.", "The isomer shift is against Ru metal, from the density at the nucleus by a straight line that is fitted to the measured shifts of 11 sites. Four of those are complex ions, which we calculated in salts of our own choice. We haven't compared this nucleus's calculated couplings with measured ones."], "values": {"sites": {"Ru1": {"isomer_shift_mm_per_s": -0.14, "quadrupole_coupling_mm_per_s": -0.12, "Vzz_1e21_V_per_m2": -1.58, "asymmetry": 0, "Vzz_axis": "along c"}, "Ru2": {"isomer_shift_mm_per_s": -0.08, "quadrupole_coupling_mm_per_s": 0.12, "Vzz_1e21_V_per_m2": 1.58, "asymmetry": 0, "Vzz_axis": "along c"}}, "mean_isomer_shift_mm_per_s": -0.11}, "structure": {"cell": {"a": 3.23, "c": 16.251}, "sites": [["Sc", "1a", 0, 0, 0], ["Sc", "2g", 0, 0, 0.1939], ["Sc", "2g", 0, 0, 0.3846], ["Ru", "2h", 0.5, 0.5, 0.0989], ["Ru", "2h", 0.5, 0.5, 0.297], ["Al", "1d", 0.5, 0.5, 0.5]], "relaxed_in": "r²SCAN", "starting_structure": "a calculated one from the Alexandria database"}, "ground_state": {"method": "r²SCAN", "program": "dft", "energy_above_hull_meV_per_atom": 21, "magnetic_order": "none"}, "notes_on_the_results": {"notes": ["By Löwdin's projections, Ru1's d orbitals hold 7.62 electrons, and dxy + dx²−y² − (dxz + dyz)/2 − dz² is −0.01, with z along the axis of Vzz; Ru2's d orbitals hold 7.58 electrons, and dxy + dx²−y² − (dxz + dyz)/2 − dz² is +0.02, with z along the axis of Vzz. These counts move charge from anions to cations, so they compare only between sites with like neighbours, and to about 0.03 electron. A positive imbalance makes Vzz more positive, but uneven p orbitals, which aren't counted, often outweigh it."]}, "run_times": {"this_property": ["r²SCAN single point with electric field gradients, 2 runs (10 atoms): 8 s (1,176 k-points) and 13 s (2,352 k-points) on 16 vCPUs (AMD EPYC).", "r²SCAN single point (10 atoms, 484 k-points): 20 s on 4 vCPUs (AMD EPYC).", "Together these used 6.9 vCPU-minutes."]}}